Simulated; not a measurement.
{"formula": "VRu2Pt", "space_group": "P4/mmm", "property": "optical response and colour of a metal", "method": {"name": "r²SCAN", "program": "dft", "known_error": "In our tests on 21 metals, its reflectance near 633 nm missed the measured one by 4 percentage points in the median, but by 19 to 28 in copper, TiN and AuAl₂, and in an earlier test by 38 in VN."}, "notes": ["The spectrum is that of independent particles, without local fields or spin–orbit coupling. The free electrons' damping isn't calculated, but taken as 0.1 eV. The transitions between bands are smeared by 0.1 eV, and their lifetimes, which would smooth peaks and dips, are left out.", "A reflectance is a flat surface's at normal incidence, and the colour is that of its mirror reflection in daylight. They and ε are means over polarisations. The film is free-standing and has that mean ε, and the sunlight is AM1.5G. The sphere is far smaller than the wavelength, and a value for a range is a mean over photon energy.", "The lowest plasmon is taken as the first energy at which ε₁ rises through zero with an ε₂ under 2, or under 5 if that zero is sharp. The strongest peak of energy loss can lie far higher. Over 8 eV ε₁ often grazes zero, so the plasmon can be many eV wide, and another zero could have counted. Its energy hasn't been tested against measurement."], "values": {"unscreened_plasma_energy_of_free_electrons_eV": 5.92, "least_unscreened_plasma_energy_over_polarisations_eV": 5.3, "polarisation_of_plasmon_and_onset": "across c", "lowest_plasmon_eV": 12.32, "interband_onset_eV": null, "reflectance_percent": {"450 nm": 71, "550 nm": 72, "633 nm": 69, "650 nm": 68}, "permittivity_at_633_nm": {"ε1": -3.2, "ε2": 52}, "interband_ε2": {"0.5 eV": 81, "0.75 eV": 72, "1 eV": 71, "1.25 eV": 56, "1.5 eV": 57, "2 eV": 51, "3 eV": 26, "5 eV": 6.4}, "plasmonic_quality_−ε1/ε2_at_633_nm": 0.06, "colour_CIELAB": {"L*": 87, "a*": -1, "b*": 0, "C*": 2}, "sunlight_absorbed_by_an_opaque_piece_percent": 29, "daylight_through_a_10_nm_film_percent": 7, "width_of_hyperbolic_range_eV": 0.0, "absorption_of_a_small_sphere_in_water_um2_per_um3": {"400 to 700 nm": 6.3, "700 to 1350 nm": 2.5}, "mean_interband_ε2_from_800_to_2500_nm": 66}, "structure": {"cell": {"a": 3.807, "c": 3.792}, "sites": [["V", "1a", 0, 0, 0], ["Ru", "2e", 0, 0.5, 0.5], ["Pt", "1c", 0.5, 0.5, 0]], "relaxed_in": "r²SCAN", "starting_structure": "a calculated one from the Open Quantum Materials Database"}, "ground_state": {"method": "r²SCAN", "program": "dft", "energy_above_hull_meV_per_atom": 18, "magnetic_order": "none"}, "notes_on_the_results": {"notes": ["The free electrons' plasma energy is 5.92 eV (6.2 across c and 5.3 along c). The plasmon is given for light polarised across c, where the crystal conducts best. That polarisation's ε₁ first rises through zero at 1.30 eV, but with an ε₂ of 54 that is too damped to count as a plasmon. The lowest zero that is sharp, or has little loss, is the plasmon at 12.32 eV.", "For light polarised across c, the ε₂ of the transitions between bands is already over 1 at 0.3 eV, the lowest energy that is looked at, so no onset is given. A clear window, in which it stays under 1 just above the plasmon, is looked for only where the plasmon lies under 5 eV.", "At 633 nm, by axis, ε is −6.1 + 50i across c and 2.5 + 55i along c.", "The absorption of a small sphere of it in water has no strong, clear peak between 0.5 and 5 eV, but rises to 56 μm² per μm³ by 5 eV. The sphere's plasmon needs ε₁ near −3.5 and a small ε₂.", "From 0.65 eV to 1.02 eV, ε₁ is negative for one polarisation and positive for another, and that is the widest of several such stretches. But to count as hyperbolic it has to be larger in size than ε₂ in both, and no such range is 0.05 eV wide. Within that stretch it comes nearest at 0.76 eV, where ε is −28 + 80i across c and 27 + 79i along c."]}, "run_times": {"this_property": ["r²SCAN single point with independent-particle optics (4 atoms, 1,024 k-points, 71 bands, k·p interpolation between the k-points): 50 s on 4 vCPUs (AMD EPYC)."]}}